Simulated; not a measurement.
{"formula": "Zr3Cu2Zn", "space_group": "Cmmm", "property": "Bader charges", "method": {"name": "r²SCAN, with Bader's analysis of the density", "program": "our DFT code", "known_error": "In our tests on over 100 crystals, our DFT code's and VASP's mean charges of an element differed by 0.01 e in the median, and by about 0.3 e at most, in perchlorates, where our DFT code's match a calculation with all the electrons."}, "notes": ["A Bader charge is not an oxidation state: in a salt it's usually smaller, and in an alloy it also counts how the atoms share the space.", "Our own script averages the atoms' charges, and gives any maximum of the density on a bond between two like atoms of a non-metal or metalloid to those atoms.", "Electrons between the atoms, as in an electride, count as an atom's unless the density has a maximum there.", "The remaining notes are on the crystal's structure and ground state.", "r²SCAN can give a metal moments that are too large, or that the real one lacks, and can choose the wrong order."], "structure": {"cell": {"a": 4.678, "b": 13.932, "c": 3.263}, "sites": [["Zr", "2a", 0, 0, 0], ["Zr", "4i", 0, 0.3283, 0], ["Cu", "4j", 0, 0.1591, 0.5], ["Zn", "2c", 0.5, 0, 0.5]], "relaxed_in": "r²SCAN", "starting_structure": "a calculated one from the Alexandria database"}, "values": {"mean_charges_e": {"Zr": 1.21, "Cu": -1.29, "Zn": -1.06}, "mean_basin_volumes_Å3": {"Zr": 16.2, "Cu": 19.2, "Zn": 19.4}}, "ground_state": {"method": "r²SCAN", "program": "our DFT code", "energy_above_hull_meV_per_atom": 48, "magnetic_order": "ferromagnetic"}, "run_times": {"this_property": ["Our DFT code, r²SCAN single point with Bader charges (6 atoms, 864 k-points, spin-polarised): 2.1 min on 4 vCPUs (Intel Xeon)."]}}